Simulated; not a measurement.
{"formula": "LaSn2Sb", "space_group": "P4/mmm", "property": "Mössbauer parameters", "of": {"nucleus": "119Sn"}, "method": {"name": "r²SCAN+rVV10", "program": "dft", "known_error": "In our tests its isomer shifts missed 27 measured ones by 0.12 mm/s on average, and its splittings were typically a quarter off, and too large for tin(II)."}, "notes": ["The parameters are for atoms at rest. Velocities are for the γ ray of 23.87 keV. The splitting has the sign of eQVzz, for the excited level's tabulated quadrupole moment Q of −132 mb (Stone, IAEA, INDC(NDS)-0833, 2021).", "The isomer shift is against CaSnO₃ or SnO₂, from the density at the nucleus by a straight line that is fitted to the measured shifts of 27 sites. How well it ranks similar crystals hasn't been tested.", "Spin–orbit coupling is left out, which can move the gradients at and beside Sn and Sb. In our tests it moved some heavy elements' by next to nothing, and Bi's in Bi₂Se₃ by over half."], "values": {"sites": {"Sn": {"isomer_shift_mm_per_s": 2.56, "quadrupole_splitting_mm_per_s": -1.33, "Vzz_1e21_V_per_m2": 15.8, "asymmetry": 0.3, "Vzz_axis": "at right angles to c"}}}, "structure": {"cell": {"a": 4.676, "c": 5.035}, "sites": [["La", "1a", 0, 0, 0], ["Sn", "2e", 0, 0.5, 0.5], ["Sb", "1c", 0.5, 0.5, 0]], "relaxed_in": "r²SCAN+rVV10", "starting_structure": "a calculated one from the Alexandria database"}, "ground_state": {"method": "r²SCAN+rVV10", "program": "dft", "energy_above_hull_meV_per_atom": 118, "magnetic_order": "none"}, "notes_on_the_results": {"notes": ["By Löwdin's projections, Sn's valence shell holds 1.56 s and 2.48 p electrons, of which the p orbital along the axis of Vzz holds 0.72 electrons, and the two across it 0.88 each on average. These counts move charge from anions to cations, so they compare only between sites with like neighbours, and to about 0.03 electron. In our tests an imbalance of under 0.2 electron followed the gradient poorly. In a few test crystals an s electron was worth about +3.6 mm/s of shift, and a p electron −0.4."]}, "run_times": {"this_property": ["r²SCAN+rVV10 single point with electric field gradients, 2 runs (4 atoms): 8 s (3,600 k-points) and 18 s (9,248 k-points) on 16 vCPUs (AMD EPYC).", "r²SCAN+rVV10 single point (4 atoms, 1,764 k-points): 20 s on 4 vCPUs (AMD EPYC).", "Together these used 8.3 vCPU-minutes."]}}